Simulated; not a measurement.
{"formula": "FeS", "space_group": "P-62c", "property": "effective masses", "method": {"name": "r²SCAN without spin–orbit coupling or phonons, as the bare bands' conductivity masses, averaged over each edge's carriers at 300 K", "program": "The DFT code and BoltzTraP2 26.3.1"}, "notes": ["A carrier's mass is the harmonic mean over directions.", "The distance to the next band is the least at one k-point, among the states within 0.1 eV of the edge.", "The moments are held in their order, which a real crystal may have lost at 300 K. Another order, even of nearly the same energy, can halve or double a heavy mass.", "Coordinates of k are in the reciprocal axes of the conventional cell.", "The remaining notes are on the crystal's structure and ground state.", "A real form can lie above another if it is made at high pressure or temperature. DFT can also misrank two forms, as r²SCAN puts rutile above anatase, and hcp Co above bcc.", "r²SCAN's large moments can open a gap in a chalcogenide or pnictide of Fe, Co or Ni that is really a metal, as FeSe is, though a real gap may also be over twice as wide.", "r²SCAN can choose the wrong magnetic order, or give one to a crystal that really has none."], "caution": "Some of these results are doubtful; see the notes after them.", "structure": {"cell": {"a": 5.944, "c": 11.819}, "sites": [["Fe", "12i", 0.0733, 0.3978, 0.1219], ["S", "2a", 0, 0, 0], ["S", "4f", "1/3", "2/3", 0.5251], ["S", "6h", 0.3346, 0.3347, 0.25]], "relaxed_in": "r²SCAN", "starting_structure": "a measured one from the Crystallography Open Database"}, "values": {"electron_mass_mₑ": 6.9, "electron_masses_by_direction_mₑ": {"in the ab plane": 5.0, "along c": 28}, "electron_density_of_states_mass_mₑ": 13, "effective_density_of_conduction_states_at_300_K_per_cm3": 1.2e+21, "conduction_bottom_at": "near k = (0.33, 0.3, 0.47)", "distance_to_the_next_conduction_band_of_its_spin_eV": 0.0, "hole_mass_mₑ": 5.6, "hole_masses_by_direction_mₑ": {"in the ab plane": 7.6, "along c": 3.7}, "hole_density_of_states_mass_mₑ": 14, "effective_density_of_valence_states_at_300_K_per_cm3": 1.3e+21, "valence_top_at": "M", "distance_to_the_next_valence_band_of_its_spin_eV": 0.0}, "ground_state": {"method": "r²SCAN", "program": "dft", "energy_above_hull_meV_per_atom": 41, "magnetic_order": "antiferromagnetic"}, "notes_on_the_results": {"notes": ["Two bands of one spin meet at the conduction bottom, to within 5 meV.", "HSE06 puts the conduction bottom at L, so the electrons' masses may differ from these.", "The gap of these bands, 0.88 eV, is well under HSE06's, 2.34, but HSE06 can overstate the gaps of such compounds, so either may be the nearer.", "The remaining notes are on the crystal's structure and ground state.", "The crystal lies 41 meV per atom above another structure of this formula, a measured one (COD 4124261) in space group P4/nmm."], "on_the_method": {"known_error": "We have no test on magnets or on bands as narrow as its electrons' and holes', whose masses depend strongly on the functional, and whose real carriers often hop as small polarons."}}, "run_times": {"this_property": ["r²SCAN single point with band energies, 6 runs (24 atoms, 196 k-points, spin-polarised): from 21 s (bands at 1 k-point) to 4.0 min (bands at 320 k-points) on 16 vCPUs (AMD EPYC), summing to 12 min.", "BoltzTraP2, band interpolation and Boltzmann transport (24 atoms, 32 bands, 275 irreducible k-points): 11 s on 4 vCPUs (AMD EPYC).", "Together these used 3.2 vCPU-hours."]}}